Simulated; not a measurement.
{"formula": "Tl3Mn2VF9", "space_group": "P-3m1", "property": "magnetic ordering temperature, exchange couplings and magnons", "method": {"name": "r²SCAN+U (U = 1.7 eV on Mn and 1 eV on V) fit to collinear orders' energies, with a classical Monte Carlo", "program": "The DFT code and UppASD 6.0.2", "known_error": "On oxides and fluorides with a U it was mostly too low, and came within a quarter of the measured ordering temperature for 7 of 9 in our first test but only 1 of 11 in a second, where it gave 0.1 to 2 times the measured one, and it was far too high for a ferromagnetic iodide."}, "notes": ["These values belong to the calculated collinear order, which may well not be the real one, and another order would have others.", "The couplings are from the energies of collinear orders, with the relaxed crystal held. 14 runs were made, in cells of up to 30 atoms. The k-meshes have 24 to 64 points.", "The model leaves out anisotropy, which can hold a collinear order against a small gain.", "The Curie–Weiss temperature is much rougher than an ordering temperature, and can have the wrong sign where couplings compete.", "A coupling's neighbours are the number of such pairs that an atom of its first site has, on average.", "With a U the couplings and magnons may still be too strong. Classical spins order too low, which can hide that in the temperature.", "The values leave out spin–orbit coupling.", "The remaining notes are on the crystal's structure and ground state.", "In our tests on five chlorides and bromides, the gap in r²SCAN with a U was up to 1.5 eV too narrow. We have tested no fluoride, whose gap may be several eV too narrow.", "With spin–orbit coupling a gap in r²SCAN+U is usually too narrow, so it needn't be nearer the real one than the gap without.", "r²SCAN+U can choose the wrong magnetic order, or give one to a crystal that really has none."], "caution": "Some of these results are doubtful; see the notes after them.", "structure": {"cell": {"a": 5.976, "c": 7.318}, "sites": [["Tl", "1a", 0, 0, 0], ["Tl", "2d", "1/3", "2/3", 0.3349], ["Mn", "2d", "1/3", "2/3", 0.8321], ["V", "1b", 0, 0, 0.5], ["F", "3e", 0.5, 0, 0], ["F", "6i", 0.1656, 0.8344, 0.6648]], "relaxed_in": "r²SCAN+U (U = 1.7 eV on Mn and 1 eV on V)", "starting_structure": "a calculated one from the Alexandria database"}, "values": {"curie_temperature_K": null, "mean_field_temperature_K": null, "curie_weiss_temperature_K": -42, "model_keeps_the_order": false, "magnon_bandwidth_meV": null, "mean_spins_with_what_they_induce_μB": {"Mn": 5.0, "V": 3.0}, "chief_couplings": [{"pair": "Mn–V", "distance_Å": 4.22, "neighbours": 3, "spins": "half opposed", "J_meV": -0.03}, {"pair": "Mn–V", "distance_Å": 5.98, "neighbours": 3, "spins": "half opposed", "J_meV": 0.06}, {"pair": "Mn–V", "distance_Å": 7.32, "neighbours": 3, "spins": "half opposed", "J_meV": -0.01}, {"pair": "Mn–Mn", "distance_Å": 4.24, "neighbours": 3, "spins": "opposed", "J_meV": -4.25}, {"pair": "Mn–Mn", "distance_Å": 5.96, "neighbours": 3, "spins": "opposed", "J_meV": -0.06}, {"pair": "Mn–Mn", "distance_Å": 5.98, "neighbours": 6, "spins": "parallel", "J_meV": 0.0}]}, "ground_state": {"method": "r²SCAN+U", "program": "dft", "energy_above_hull_meV_per_atom": 1, "magnetic_order": "ferrimagnetic", "kind_of_order_is_decided_in_this_method": false}, "notes_on_the_results": {"notes": ["They are fitted to E = −Σ J e·e over pairs of unit vectors, so a positive J favours parallel spins. There are 7 couplings, out to 7.3 Å, which take in those of longer bonds. Of the couplings, 1 is too small to tell from none, and taken as none. The fit has no separate term for 3 bonds within that reach, the shortest at 7.32 Å, so their couplings are either missing or taken in by others. The fit misses the energies by 0.01 meV per spin, where those energies span 8.7 meV per spin.", "All of one atom's couplings add up to: Mn +12.9, V 0.00 meV. In such a sum each counts as positive where it favours this order. In the model, parallel spins lie 8.6 meV per spin above this order, with the structure held.", "Cooled in UppASD, the model ends in a spiral or canted state, 0.08 meV per spin below this order. That gain is 1.9% of the cooled state's energy. In that state the Mn–Mn pairs at 5.96 Å that are opposed in this order have a mean cosine of +0.32, and the Mn–V pairs at 5.98 Å that are opposed in this order have a mean cosine of +0.82.", "In a classical Monte Carlo (UppASD) the cooled state orders at 23 K, against 50 K in mean field. Since that state isn't the collinear order that was calculated, neither of its temperatures is given as a value. In a ferrimagnet the Curie–Weiss temperature describes only the susceptibility far above the transition, and says little about the transition itself.", "With the same couplings, quantum spins that all had one S would have mean-field and Curie–Weiss temperatures (S + 1)/S times as large as these classical ones. But the model's moments differ in size, and if the real spins do too, no such factor holds.", "The remaining notes are on the crystal's structure and ground state.", "The magnetic order is undecided, since the lowest states are too close to rank with confidence."]}, "run_times": {"this_property": ["r²SCAN+U single point, 7 runs (spin-polarised): from 34 s (15 atoms, 4×4×4 k-mesh) to 62 s (30 atoms, 36 k-points) on 4 vCPUs (Intel Xeon), summing to 5.5 min.", "r²SCAN+U single point, 7 runs (30 atoms, 24 k-points, spin-polarised): 14 to 42 s each on 16 vCPUs (Intel Xeon), summing to 2.6 min.", "UppASD, classical Heisenberg Monte Carlo temperature scan with the model's ground state (3 spins and 30 couplings per cell, supercells of some thousands of spins): 39 s on 16 vCPUs (Intel Xeon).", "Together these used 75 vCPU-minutes."]}}